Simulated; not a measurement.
{"title": "SiBr₂ leaving (*Si)₂(*SiBr)SiBr, with its neighbour's Br, on Si(100)-(2×1), with one Br on each dimer atom", "sort": "elimination of a divalent product", "process": "chemical etching, by neutral molecules or atoms in a vacuum, with no ions, light or solvent", "equation": "(*Si)₂(*SiBr)SiBr → the surface without it + SiBr₂(g)", "notation": "A star marks an atom that is bound to the rest of the solid, a dot a dangling bond, and (g) one molecule or atom in the gas.", "surface": "Si(100)-(2×1), with one Br on each dimer atom.", "series": [{"series": "A surface atom takes its neighbour's end group and leaves with two (the atom's end groups: Br; the atom's bonds to the solid: 3; the group that moves: Br)", "what_changes": "the surface and its site", "here": "Si(100)-(2×1), with one Br on each dimer atom; site 1; (*Si)₂(*SiBr)SiBr"}, {"series": "A surface atom takes its neighbour's end group and leaves with two (the surface: Si(100)-(2×1), with one X on each dimer atom; the site: 1; the atom's end groups: X; the atom's bonds to the solid: 3; the group that moves: X)", "what_changes": "the halogen X", "here": "Br"}], "method": {"slab": "The slab was cut from the bulk crystal, with 7 atomic layers and an H-capped back. The lowest 2 layers and their H are held. For this record DFT relaxed all but the 32 held atoms of the slab's 80 (Si₅₆H₁₆Br₈), in a periodic cell of 10.87 by 10.87 Å at 90° (1.18 nm²) that is 27.5 Å high.", "dft": "Plane-wave PAW DFT, with a cutoff of 510 eV (around which the plane waves fade out), a 2×2 mesh of k-points shifted from Γ by 0.5 and 0.5 of a step, Gaussian smearing of 0.01 eV and a dipole correction. Each gas is one molecule in a box, at the same cutoff. Structures were converged on r²SCAN+rVV10's own forces, to 0.03 eV/Å unless a doubt says otherwise, by our optimiser, in which a learned potential only chooses the next point. Each energy is then a single point with a search for lower electronic states, magnetic ones included. The values in HSE06-D3(BJ), rev-vdW-DF2 and RPBE are such single points on r²SCAN+rVV10's structures, and not those methods' own minima or saddles. RPBE has no dispersion term, so can put a state that dispersion binds, as it does a large adsorbed molecule, far too high. The values on a finer k-mesh are single points on the same structures.", "search": "Paths were searched with the potential PET-MAD (PET-MAD-S 1.6, learned from r²SCAN without spin), with D3(BJ) added. From 3 choices of reacting atoms it relaxed 95 poses with the bonds half made, tried to climb from 4 of them to saddles, and drove the bonds from 10 other starts, and found 4 paths, repeats included. The choices were of these sorts: directly; with the two other neighbours drawn together; with the giver drawn towards the vacancy. 4 of the lowest paths were then tried in DFT. The record gives the lowest, preferring those without side reactions. A lower path, or another reaction altogether, may exist. Beside those counts, a second search from 23 new starts, with another learned potential, offered DFT one further path. The lowest product was also sought by a second search, from new starts.", "zero_point_terms": "They are harmonic, from the vibrations of 14 atoms at and around the reacting bonds, with all the others held."}, "known_errors": ["Against seven measured activation energies of eliminations from silanes, halodisilanes and germanes in the gas, r²SCAN+rVV10 with zero-point terms was off by 0.18 eV on average (8%), and missed our mark on the changes between like reactions (0.28 eV off, or about 100% of their mean size). On those molecules ωB97M-V (7%) and CCSD(T) (5%) met our marks. Taking SiF₂, SiCl₂, GeCl₂ or GeBr₂ out of a whole dimer on a perfect (100) terrace needed about twice the energy that their measured desorption temperatures imply (2.1 eV or 93% more, for an assumed prefactor of 10¹⁴ per second), which missed our mark, so a real face probably loses them by another route.", "In a random 44 steps with a whole barrier, a harder search from another seed moved that by a mean 0.04 eV (3%), and lowered no highest saddle by over 0.05 eV, but in two it found only a barrier 0.3 or 0.5 eV (5 or 48%) higher. Of eight with a partial or stray path, it lowered one by 1.05 eV (75% of those barriers' mean). Of 11 with no barrier, it gave a saddle in one. ", "Energies are electronic ones, extrapolated to no smearing, with no zero-point, thermal or entropy terms and no spin–orbit coupling. They hold for this slab and coverage, and the slab's size wasn't varied for this case."], "doubts": ["This takes an atom from a perfect terrace, and leaves its neighbour stranded beside the vacancy. On a real face that neighbour can move away, and atoms at steps and defects can leave first, which weren't calculated.", "Some of these results are doubtful; see the notes after them."], "reacting_bonds": {"mechanism_searched": "The reacting Si atom takes Br from a neighbour to which it's bonded, and parts from all three of its neighbours.", "site_and_mechanism": "with the giver drawn towards the vacancy", "bonds_to_form": ["Si49–Br76"], "bonds_to_break": ["Si52–Br76", "Si49–Si41", "Si49–Si48", "Si49–Si52"], "pairs_that_the_search_drew_together": ["Si52–Si41", "Si52–Si48"]}, "outcome": "No saddle was found, and the barrier is unknown. A rough scan of the bonds' lengths rose 0.18 eV above both the path's start and the products apart.", "values": [{"quantity": "barrier", "definition": "No saddle was found, in r²SCAN+rVV10. The other methods didn't test that.", "eV": null}, {"quantity": "reaction energy", "definition": "The energy of the products apart less that of the surface before the step. It's negative where the step releases energy. The surface after is the lowest of 3 relaxed forms.", "eV": {"r²SCAN+rVV10": 5.6, "HSE06-D3(BJ)": 5.9, "rev-vdW-DF2": 4.82, "RPBE": 3.73, "r²SCAN+rVV10 on a finer k-mesh": 5.6}, "agreement": "The slab's 3 methods with dispersion agree on the sign, and span 1.08 eV, or 19% of r²SCAN+rVV10's value. RPBE, without dispersion, has the same sign as r²SCAN+rVV10.", "zero_point_term_to_add_eV": {"r²SCAN+rVV10": -0.11}}], "notes": ["A product with just the named bonds changed has the same energy within 1 meV, so the surface after the step is taken as its mirror image, with no more broken bonds than that."], "states": {"about": "All of these are r²SCAN+rVV10's, unless a key names another method. An atom's number is its place in the cell, and a bonded neighbour is any atom within about 1.3 times the sum of the covalent radii, which at a saddle can be a mere contact. Energies count from the surface before the step, with any arriving gas far away. Bader's charges are left out where their basins were doubtful, and on a slab with covalent bonds between like atoms, where their signs can mislead. Löwdin's are on another scale, and are too positive by the electrons that their orbitals miss, as their mean shows. A slab's gap and edges are those of the whole thin slab at its k-points, surface states and underside included, so they aren't the material's own. Those points omit Γ, so they can overstate even the slab's gap, and serve only to compare states. Where a molecule has no bound empty level, its LUMO is a state of its box. The dipole is the whole cell's, and is positive where its positive end is on top.", "in_order": [{"state": "the surface before the step", "is": "a minimum", "energy_eV": 0.0, "lengths_Å": {"Si49–Br76": 3.78, "Si52–Br76": 2.22, "Si49–Si41": 2.35, "Si49–Si48": 2.35, "Si49–Si52": 2.42, "Si52–Si41": 3.79, "Si52–Si48": 3.79}, "bonded_neighbours_Å": {"Si41": "Si49 2.35, Si37 2.35, Si50 2.35, Si34 2.37", "Si48": "Si49 2.35, Si36 2.35, Si56 2.35, Si33 2.37", "Si49": "Br73 2.22, Si48 2.35, Si41 2.35, Si52 2.42", "Si52": "Br76 2.22, Si43 2.35, Si44 2.35, Si49 2.42", "Br76": "Si52 2.22"}, "loewdin_charges_e": {"Si41": 0.0, "Si48": 0.0, "Si49": 0.29, "Si52": 0.29, "Br76": -0.14, "mean of all atoms": 0.04}, "gap_eV": {"r²SCAN+rVV10": 1.48, "HSE06-D3(BJ)": 1.93}, "band_edges_from_the_vacuum_eV": {"r²SCAN+rVV10": {"highest_filled": -5.95, "lowest_empty": -4.47}, "HSE06-D3(BJ)": {"highest_filled": -6.26, "lowest_empty": -4.34}}, "dipole_e_Å": -0.51}, {"state": "the path's start", "is": "a minimum", "energy_eV": 0.0, "lengths_Å": {"Si49–Br76": 3.78, "Si52–Br76": 2.22, "Si49–Si41": 2.35, "Si49–Si48": 2.35, "Si49–Si52": 2.42, "Si52–Si41": 3.79, "Si52–Si48": 3.79}}, {"state": "the path's end", "is": "no minimum, but the point to which the atoms were dragged", "energy_eV": 5.78, "lengths_Å": {"Si49–Br76": 2.25, "Si52–Br76": 5.7, "Si49–Si41": 6.38, "Si49–Si48": 6.56, "Si49–Si52": 6.15, "Si52–Si41": 2.51, "Si52–Si48": 2.6}, "other_bonds_since_the_reactants": "Si36–Si52 and Si37–Si52 formed"}, {"state": "the surface after the step", "is": "a minimum", "lengths_Å": {"Si52–Si41": 2.36, "Si52–Si48": 2.36}, "bonded_neighbours_Å": {"Si41": "Si50 2.35, Si34 2.36, Si52 2.36, Si37 2.38", "Si48": "Si56 2.35, Si33 2.36, Si52 2.36, Si36 2.38", "Si52": "Si48 2.36, Si41 2.36"}, "loewdin_charges_e": {"Si41": 0.0, "Si48": 0.0, "Si52": 0.11, "mean of all atoms": 0.04}, "gap_eV": {"r²SCAN+rVV10": 0.79, "HSE06-D3(BJ)": 1.16}, "band_edges_from_the_vacuum_eV": {"r²SCAN+rVV10": {"highest_filled": -5.9, "lowest_empty": -5.11}, "HSE06-D3(BJ)": {"highest_filled": -6.16, "lowest_empty": -5.0}}, "dipole_e_Å": -0.51, "other_bonds_since_the_reactants": "Si43–Si52 and Si44–Si52 parted"}, {"state": "the leaving gas", "is": "a molecule of SiBr₂", "lengths_Å": {"Si49–Br76": 2.25}, "bonded_neighbours_Å": {"Si49": "Br76 2.25, Br73 2.25", "Br76": "Si49 2.25"}, "loewdin_charges_e": {"Si49": 0.46, "Br76": -0.14, "mean of all atoms": 0.06}, "homo_lumo_gap_eV": {"r²SCAN+rVV10": 2.97, "HSE06-D3(BJ)": 3.72}}]}, "structures": {"about": "Positions in Å of the reacting groups and the atoms that hold them, with the vacuum along +z. The minima and saddles are r²SCAN+rVV10's. The slab is periodic in its plane, so two bonded atoms may be printed a cell apart.", "the path's start": "Si33 0.00 5.44 12.47; Si34 2.72 8.15 12.47; Si36 2.72 2.72 12.24; Si37 5.44 5.44 12.24; Si41 4.14 6.73 13.73; Si43 4.01 1.42 13.72; Si44 6.73 4.14 13.72; Si48 1.42 4.01 13.73; Si49 3.22 4.93 14.94; Si50 5.94 7.65 14.93; Si52 4.93 3.22 14.93; Si56 0.50 2.21 14.93; Br73 2.72 5.44 17.04; Br76 5.45 2.70 17.03", "the surface after the step": "Si33 -0.03 5.44 12.45; Si34 2.71 8.18 12.45; Si36 2.79 2.78 12.26; Si37 5.37 5.36 12.26; Si41 4.03 6.68 13.71; Si43 4.32 1.72 13.70; Si44 6.44 3.83 13.70; Si48 1.47 4.12 13.71; Si50 5.87 7.56 14.88; Si52 3.35 4.80 14.96; Si56 0.59 2.28 14.88"}, "notes_on_the_results": {"doubts": ["By the surface after the step, Si43–Si52 and Si44–Si52 parted too. The equation doesn't show that, and the energies include it.", "Another proposed path, which might be lower, came to nothing in DFT. What was to leave only moved into another bond."]}, "run_times": ["search for the step's paths with the learned potential PET-MAD and D3(BJ) (80 atoms): 3,037 s on 16 vCPUs (AMD EPYC).", "starts for a second search with the learned potential PET-MAD and D3(BJ) (80 atoms): 193 s on 8 vCPUs (AMD EPYC).", "searches for saddles and their ends with a learned potential, and not DFT (80 atoms): 60 s on one shared H100.", "single points on a second search's paths with the learned potential PET-MAD and D3(BJ) (80 atoms): 41 s on 4 vCPUs (AMD EPYC).", "r²SCAN+rVV10 relaxation, with the learned potential PET-MAD choosing the steps, 6 runs (77 to 80 atoms): 24 to 85 s each on 16 vCPUs (AMD EPYC).", "r²SCAN+rVV10 single point, with a search for lower electronic states, 12 runs (77 to 80 atoms): 47 to 462 s each on 16 vCPUs (AMD EPYC, Intel Xeon).", "r²SCAN+rVV10 search for saddles and their ends in the DFT code, with the learned potential PET-MAD choosing the steps (80 atoms): 8,573 s on 16 vCPUs (AMD EPYC).", "search for the lowest product with the learned potential PET-MAD and D3(BJ) (80 atoms): 213 s on 16 vCPUs (AMD EPYC).", "first guesses at the step's saddles with the learned potential PET-MAD and D3(BJ) (80 atoms): 177 s on 16 vCPUs (AMD EPYC).", "relaxations with a learned potential, and not DFT (77 atoms): 8 s on one shared H100.", "checks of the proposed structures with the learned potential PET-MAD and D3(BJ) (80 atoms): 22 s on 8 vCPUs (AMD EPYC).", "r²SCAN+rVV10 relaxation of a molecule in the DFT code, with the learned potential PET-MAD choosing the steps (3 atoms): 29 s on 8 vCPUs (Intel Xeon).", "r²SCAN+rVV10 single point of a molecule in the DFT code, with a search for lower electronic states, 2 runs (3 atoms): 40 to 68 s each on 8 vCPUs (AMD EPYC, Intel Xeon).", "rev-vdW-DF2 single point, with a search for lower electronic states, 3 runs (77 to 80 atoms): 37 to 156 s each on 16 vCPUs (AMD EPYC, Intel Xeon).", "RPBE single point, with a search for lower electronic states, 3 runs (77 to 80 atoms): 33 to 66 s each on 16 vCPUs (AMD EPYC).", "HSE06-D3(BJ) single point, with a search for lower electronic states, 3 runs (77 to 80 atoms): 13 to 15 s each on one H200.", "rev-vdW-DF2 single point of a molecule in the DFT code, with a search for lower electronic states (3 atoms): 21 s on 8 vCPUs (AMD EPYC).", "RPBE single point of a molecule in the DFT code, with a search for lower electronic states (3 atoms): 22 s on 8 vCPUs (Intel Xeon).", "HSE06-D3(BJ) single point of a molecule in the DFT code, with a search for lower electronic states (3 atoms): 22 s on 8 vCPUs (AMD EPYC).", "r²SCAN+rVV10 force constants by finite differences in the DFT code, 2 runs (77 to 80 atoms): 392 to 507 s each on 16 vCPUs (AMD EPYC).", "r²SCAN+rVV10 force constants by finite differences in the DFT code (3 atoms): 54 s on 8 vCPUs (AMD EPYC)."]}